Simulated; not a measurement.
{"formula": "BaCl2·2H2O", "space_group": "P2_1/c", "property": "phonon spectrum", "method": {"name": "harmonic phonons by finite displacements in r²SCAN", "program": "The DFT code for the forces and phonopy 4.13 for the interpolation, with our own scripts for the force constants and sums", "known_error": "In our tests of r²SCAN on insulators without moments, the highest optical frequency at Γ, without any longitudinal shift, was typically 1.3% from the measured one (91 crystals) and the entropy at 298 K 1.2% (62), with nine in ten within about 6 and 4%, but one soft polar mode was 30% too low."}, "notes": ["The force constants are from frozen waves at 8 distinct wavevectors, on a superlattice that is at least 13 Å across.", "The LO–TO splitting is from Born charges and ε∞ found by perturbation theory with r²SCAN.", "The optical frequencies at Γ are without the shift of the longitudinal modes.", "The sums over the modes are given whether or not the crystal survives to each temperature, and leave out anharmonicity and thermal expansion.", "An instability between the calculated wavevectors could be missed, as could a weak one to a uniform strain.", "The Debye temperature is that of a Debye spectrum with the same mean frequency, and can lie far from the usual one, which rests on the sound waves.", "The dispersion's lines are in the reciprocal axes of the conventional cell, and run from Γ up to the wave that doubles the primitive cell. A point with * is interpolated, which is least sure for the lowest branches, and can make a real mode imaginary. At ζ = 0 the longitudinal modes have their shift for that direction. Only the lowest and the highest modes are listed, and … stands for the rest.", "Wavevectors q are in the reciprocal axes of the conventional cell.", "The remaining notes are on the crystal's structure and ground state.", "The gap in r²SCAN is typically 20 to 30% too narrow, by our tests."], "values": {"has_imaginary_modes": false, "highest_frequency_cm-1": 3654, "optical_frequencies_at_gamma_cm-1": [37, 44, 55, 59, 74, 76, 80, 82, 86, 90, 95, 96, 97, 98, 100, 104, 104, 114, 119, 123, 123, 125, 126, 129, 130, 131, 133, 136, 143, 146, 147, 155, 162, 172, 183, 184, 186, 187, 189, 189, 193, 193, 195, 199, 207, 208, 216, 217, 229, 237, 238, 240, 240, 243, 246, 254, 260, 424, 424, 429, 439, 515, 532, 546, 552, 553, 564, 565, 583, 634, 638, 641, 647, 673, 683, 703, 705, 730, 735, 741, 744, 1598, 1604, 1632, 1634, 1634, 1640, 1665, 1670, 3423, 3423, 3428, 3431, 3439, 3443, 3443, 3446, 3486, 3490, 3512, 3520, 3642, 3644, 3644, 3652], "highest_longitudinal_frequency_at_gamma_cm-1": 3654, "frequencies_at_zone_boundary_cm-1": {"q = (0, 1/2, 0)": [28, 28, 28, 28, 52, 52, 58, 58, 79, 79, 84, 84, 92, 92, 95, 95, 101, 101, 103, 103, 121, 121, 124, 124, 126, 126, 131, 131, 137, 137, 140, 140, 152, 152, 161, 161, 177, 177, 186, 186, 189, 189, 191, 191, 199, 199, 201, 201, 212, 212, 225, 225, 237, 237, 241, 241, 245, 245, 257, 257, 423, 423, 436, 436, 522, 522, 549, 549, 560, 560, 576, 576, 636, 636, 644, 644, 677, 677, 703, 703, 735, 735, 740, 740, 1603, 1603, 1634, 1634, 1638, 1638, 1667, 1667, 3425, 3425, 3430, 3430, 3440, 3440, 3446, 3446, 3488, 3488, 3521, 3521, 3643, 3643, 3652, 3652], "q = (1/2, 0, 0)": [36, 43, 46, 47, 49, 53, 61, 61, 85, 85, 86, 87, 90, 93, 94, 96, 100, 103, 106, 106, 108, 113, 118, 122, 124, 128, 129, 132, 136, 138, 139, 141, 146, 152, 159, 162, 171, 182, 183, 187, 187, 190, 193, 195, 198, 199, 201, 207, 210, 216, 217, 226, 234, 236, 238, 240, 242, 247, 250, 263, 416, 421, 427, 452, 521, 530, 550, 556, 558, 560, 585, 595, 635, 636, 642, 649, 674, 680, 703, 716, 734, 738, 741, 742, 1597, 1603, 1631, 1634, 1636, 1636, 1669, 1674, 3421, 3427, 3430, 3433, 3439, 3444, 3444, 3458, 3486, 3493, 3517, 3517, 3643, 3643, 3647, 3648], "q = (0, 0, 1/2)": [39, 39, 53, 53, 57, 57, 64, 64, 76, 76, 79, 79, 90, 90, 93, 93, 98, 98, 108, 108, 114, 114, 119, 119, 128, 128, 131, 131, 136, 136, 140, 140, 149, 149, 152, 152, 175, 175, 186, 186, 190, 190, 193, 193, 199, 199, 213, 213, 215, 215, 218, 218, 235, 235, 240, 240, 247, 247, 259, 259, 420, 420, 439, 439, 524, 524, 555, 555, 568, 568, 582, 582, 634, 634, 645, 645, 678, 678, 717, 717, 734, 734, 744, 744, 1600, 1600, 1634, 1634, 1638, 1638, 1668, 1668, 3425, 3425, 3430, 3430, 3440, 3440, 3452, 3452, 3488, 3488, 3524, 3524, 3644, 3644, 3646, 3646], "q = (1/2, 1/2, 1/2)": [41, 41, 49, 49, 61, 61, 64, 64, 71, 71, 78, 78, 90, 90, 95, 95, 102, 102, 104, 104, 117, 117, 120, 120, 126, 126, 127, 127, 140, 140, 142, 142, 150, 150, 151, 151, 177, 177, 185, 185, 188, 188, 192, 192, 200, 200, 200, 200, 216, 216, 224, 224, 238, 238, 241, 241, 247, 247, 257, 257, 418, 418, 432, 432, 526, 526, 548, 548, 565, 565, 580, 580, 638, 638, 645, 645, 675, 675, 713, 713, 733, 733, 747, 747, 1601, 1601, 1627, 1627, 1643, 1643, 1670, 1670, 3426, 3426, 3431, 3431, 3441, 3441, 3450, 3450, 3489, 3489, 3517, 3517, 3643, 3643, 3648, 3648], "q = (1/2, 1/2, 0)": [41, 41, 45, 45, 54, 54, 58, 58, 81, 81, 85, 85, 92, 92, 98, 98, 103, 103, 104, 104, 113, 113, 119, 119, 128, 128, 130, 130, 134, 134, 145, 145, 152, 152, 154, 154, 175, 175, 188, 188, 191, 191, 193, 193, 195, 195, 205, 205, 214, 214, 220, 220, 234, 234, 241, 241, 243, 243, 258, 258, 414, 414, 444, 444, 522, 522, 554, 554, 561, 561, 589, 589, 635, 635, 646, 646, 677, 677, 709, 709, 736, 736, 740, 740, 1600, 1600, 1629, 1629, 1640, 1640, 1671, 1671, 3423, 3423, 3433, 3433, 3440, 3440, 3452, 3452, 3490, 3490, 3517, 3517, 3643, 3643, 3648, 3648], "q = (1/2, 0, 1/2)": [42, 42, 53, 53, 59, 59, 67, 67, 70, 70, 75, 75, 90, 90, 94, 94, 102, 102, 106, 106, 113, 113, 122, 122, 124, 124, 129, 129, 136, 136, 141, 141, 150, 150, 158, 158, 180, 180, 182, 182, 187, 187, 193, 193, 199, 199, 200, 200, 213, 213, 225, 225, 237, 237, 242, 242, 246, 246, 258, 258, 418, 418, 434, 434, 526, 526, 546, 546, 565, 565, 583, 583, 638, 638, 644, 644, 675, 675, 714, 714, 734, 734, 746, 746, 1600, 1600, 1630, 1630, 1640, 1640, 1670, 1670, 3426, 3426, 3431, 3431, 3441, 3441, 3451, 3451, 3488, 3488, 3517, 3517, 3643, 3643, 3649, 3649], "q = (0, 1/2, 1/2)": [45, 45, 50, 50, 57, 57, 60, 60, 76, 76, 81, 81, 90, 90, 91, 91, 102, 102, 105, 105, 116, 116, 123, 123, 126, 126, 132, 132, 134, 134, 137, 137, 150, 150, 151, 151, 177, 177, 184, 184, 191, 191, 192, 192, 201, 201, 212, 212, 216, 216, 218, 218, 236, 236, 241, 241, 247, 247, 258, 258, 424, 424, 432, 432, 527, 527, 559, 559, 569, 569, 576, 576, 634, 634, 645, 645, 677, 677, 720, 720, 731, 731, 741, 741, 1601, 1601, 1635, 1635, 1638, 1638, 1667, 1667, 3426, 3426, 3430, 3430, 3440, 3440, 3451, 3451, 3489, 3489, 3522, 3522, 3644, 3644, 3646, 3646]}, "dispersion_cm-1": {"(ζ, 0, 0)": {"ζ = 0": [0, 0, 0, 37, 44, 55, 59, 74, 76, 80, 82, 86, 90, 95, 97, 98, 99, "…", 3523, 3643, 3644, 3644, 3654], "ζ = 1/4*": [28, 31, 43, 51, 60, 61, 65, 67, 70, 72, 82, 84, 90, 91, 95, "…", 3520, 3643, 3643, 3646, 3651], "ζ = 1/2": [36, 43, 46, 47, 49, 53, 61, 61, 85, 85, 86, 87, 90, 93, 94, "…", 3517, 3643, 3643, 3647, 3648]}, "(0, ζ, 0)": {"ζ = 0": [0, 0, 0, 37, 44, 55, 59, 74, 76, 82, 82, 88, 90, 95, 96, 97, 98, "…", 3522, 3643, 3644, 3652, 3652], "ζ = 1/4*": [14, 15, 28, 36, 40, 54, 56, 73, 77, 79, 84, 88, 88, 95, 95, "…", 3522, 3643, 3644, 3652, 3652], "ζ = 1/2": [28, 28, 28, 28, 52, 52, 58, 58, 79, 79, 84, 84, 92, 92, 95, 95, 101, 101, 103, 103, 121, 121, 124, 124, 126, 126, 131, 131, 137, 137, "…", 3446, 3446, 3488, 3488, 3521, 3521, 3643, 3643, 3652, 3652]}, "(0, 0, ζ)": {"ζ = 0": [0, 0, 0, 37, 44, 55, 59, 74, 76, 80, 82, 86, 90, 95, 97, 97, 98, "…", 3538, 3643, 3644, 3644, 3653], "ζ = 1/4*": [21, 28, 43, 48, 51, 54, 63, 69, 72, 76, 80, 88, 89, 93, 93, "…", 3534, 3643, 3644, 3645, 3650], "ζ = 1/2": [39, 39, 53, 53, 57, 57, 64, 64, 76, 76, 79, 79, 90, 90, 93, 93, 99, 99, 108, 108, 114, 114, 119, 119, 128, 128, 131, 131, 136, 136, "…", 3452, 3452, 3488, 3488, 3524, 3524, 3644, 3644, 3646, 3646]}}, "density_of_states": {"bin_width_cm-1": 200, "percent_of_modes": [42, 13, 11, 11, 0, 0, 0, 1, 7, 0, 0, 0, 0, 0, 0, 0, 0, 11, 4]}, "mean_frequency_cm-1": 856, "mean_frequency_by_element_cm-1": {"Ba": 84, "O": 372, "H": 1652, "Cl": 132}, "debye_temperature_of_the_mean_frequency_K": 1641, "widest_gap_cm-1": 1747, "branch_groups": [{"branches": 60, "range_cm-1": [0, 263], "kinetic_energy_percent": {"Cl": 40, "O": 36, "Ba": 20}}, {"branches": 4, "range_cm-1": [414, 452], "kinetic_energy_percent": {"H": 90}}, {"branches": 2, "range_cm-1": [515, 532], "kinetic_energy_percent": {"H": 94}}, {"branches": 6, "range_cm-1": [546, 602], "kinetic_energy_percent": {"H": 96}}, {"branches": 4, "range_cm-1": [632, 649], "kinetic_energy_percent": {"H": 96}}, {"branches": 2, "range_cm-1": [673, 683], "kinetic_energy_percent": {"H": 98}}, {"branches": 6, "range_cm-1": [703, 751], "kinetic_energy_percent": {"H": 93}}, {"branches": 2, "range_cm-1": [1597, 1604], "kinetic_energy_percent": {"H": 93}}, {"branches": 4, "range_cm-1": [1627, 1644], "kinetic_energy_percent": {"H": 93}}, {"branches": 2, "range_cm-1": [1665, 1674], "kinetic_energy_percent": {"H": 94}}, {"branches": 8, "range_cm-1": [3421, 3467], "kinetic_energy_percent": {"H": 95}}, {"branches": 2, "range_cm-1": [3486, 3493], "kinetic_energy_percent": {"H": 94}}, {"branches": 2, "range_cm-1": [3512, 3541], "kinetic_energy_percent": {"H": 93}}, {"branches": 4, "range_cm-1": [3642, 3654], "kinetic_energy_percent": {"H": 94}}], "zero_point_energy_meV_per_atom": 159.1, "vibrational_free_energy_meV_per_atom": {"50 K": 159, "100 K": 156, "200 K": 143, "298 K": 124, "600 K": 34, "1000 K": -131}, "vibrational_entropy_J_per_K_mol_atoms": {"50 K": 2.7, "100 K": 7.8, "200 K": 16.0, "298 K": 22.0, "600 K": 34.4, "1000 K": 44.5}, "isochoric_heat_capacity_J_per_K_mol_atoms": {"50 K": 4.9, "100 K": 9.7, "200 K": 14.0, "298 K": 16.1, "600 K": 19.0, "1000 K": 20.8}, "isochoric_specific_heat_at_298_K_J_per_g_K": 0.594, "mean_on_site_force_constant_N_per_m": {"Ba": 80, "O": 546, "H": 265, "Cl": 42}, "rms_displacement_along_one_axis_at_298_K_Å": {"Ba": 0.129, "O": 0.147, "H": 0.207, "Cl": 0.144}, "rms_displacement_along_one_axis_at_0_K_Å": {"Ba": 0.044, "O": 0.076, "H": 0.15, "Cl": 0.065}, "rms_displacement_by_axis_at_298_K_Å": {"Ba": {"a": 0.129, "b": 0.139, "c": 0.126}, "O": {"a": 0.153, "b": 0.139, "c": 0.153}, "H": {"a": 0.211, "b": 0.191, "c": 0.212}, "Cl": {"a": 0.151, "b": 0.141, "c": 0.144}}}, "measured": ["Measured: heat capacity 17.25 J/(K·mol of atoms) (298 K).", "Measured: heat capacity 37.1 cal/(mol K) for BaCl2(H2O)2, or 17.25 J/(K·mol of atoms) (298 K).", "Measured: standard entropy 203 J/(mol K) for BaCl2(H2O)2 (monoclinic).", "Measured: standard entropy 203 J/(mol K) for BaCl2(H2O)2, or 22.6 J/(K·mol of atoms) (298 K).", "Measured: standard entropy 203 J/(mol K) for BaCl2(H2O)2 (298 K)."], "structure": {"cell": {"a": 6.718, "b": 10.926, "c": 9.68, "beta": 132.79}, "sites": [["Ba", "4e", 0.104, 0.2144, 0.1472], ["O", "4e", 0.3059, 0.1486, 0.5103], ["O", "4e", 0.4409, 0.6411, 0.5616], ["H", "4e", 0.2394, 0.0656, 0.4923], ["H", "4e", 0.4366, 0.6252, 0.4599], ["H", "4e", 0.4823, 0.562, 0.6237], ["H", "4e", 0.5034, 0.1378, 0.6024], ["Cl", "4e", 0.0743, 0.5812, 0.7099], ["Cl", "4e", 0.3392, 0.6036, 0.2001]], "relaxed_in": "r²SCAN", "starting_structure": "a measured one from the Crystallography Open Database"}, "ground_state": {"method": "r²SCAN", "program": "dft", "energy_above_hull_meV_per_atom": 0, "magnetic_order": "none"}, "notes_on_the_results": {"notes": ["The zone's boundary is listed only where a wave doubles the cell. The softest mode there has 61% of its kinetic energy on Ba, 25% on Cl and 12% on O. H moves furthest."]}, "run_times": {"this_property": ["r²SCAN single point, 246 runs: from 11 s (36 atoms, 32 k-points) to 48 s (72 atoms, 16 k-points) on 16 vCPUs, summing to 78 min.", "r²SCAN DFPT permittivity and Born charges with their ground state (36 atoms, 24 k-points, further k-points of its own for the field's response): 26 s on 16 vCPUs (AMD EPYC).", "phonopy, phonon spectrum and thermal properties from given force constants (36 atoms): 10 s on 4 vCPUs (AMD EPYC).", "phonopy, phonon density of states from given force constants (36 atoms): 4 s on 4 vCPUs (AMD EPYC).", "phonopy, phonon dispersion from given force constants (36 atoms): 2 s on 4 vCPUs (AMD EPYC).", "Together these used 21 vCPU-hours."]}}